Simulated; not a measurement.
{"formula": "Ag2Se", "space_group": "Pnma", "property": "Bader charges", "method": {"name": "r²SCAN, with Bader's analysis of the density", "program": "our DFT code", "known_error": "In our tests on over 100 crystals, our DFT code's and VASP's mean charges of an element differed by 0.01 e in the median, and by about 0.3 e at most, in perchlorates, where our DFT code's match a calculation with all the electrons."}, "notes": ["A Bader charge is not an oxidation state: in a salt it's usually smaller, and in an alloy it also counts how the atoms share the space.", "Our own script averages the atoms' charges, and gives any maximum of the density on a bond between two like atoms of a non-metal or metalloid to those atoms.", "The remaining notes are on the crystal's structure and ground state.", "A crystal with this formula and space group has been made, but this one began from another, predicted structure, and needn't have the same arrangement of atoms.", "r²SCAN puts Cu's and Ag's filled d levels too high, so such a compound's gap is typically 0.6 to 1.1 eV too narrow, and can close."], "caution": "The crystal's structure or ground state is in some doubt; see the notes after the results.", "values": {"mean_charges_e": {"Ag": 0.3, "Se": -0.6}, "mean_basin_volumes_Å3": {"Ag": 18.6, "Se": 24.0}}, "structure": {"cell": {"a": 7.161, "b": 4.887, "c": 6.993}, "sites": [["Ag", "4c", 0.0764, 0.25, 0.2988], ["Ag", "4c", 0.3901, 0.25, 0.5706], ["Se", "4c", 0.2823, 0.25, -0.0309]], "relaxed_in": "r²SCAN", "starting_structure": "a calculated one from the Materials Project"}, "ground_state": {"method": "r²SCAN", "program": "our DFT code", "energy_above_hull_meV_per_atom": 9, "magnetic_order": "none"}, "notes_on_the_results": {"notes": ["The remaining notes are on the crystal's structure and ground state.", "The crystal's relaxation moved far from the starting structure.", "The crystal lies 9 meV per atom above another structure of this formula, a measured one (COD 2230972) in space group P2_12_12_1."]}, "run_times": {"this_property": ["Our DFT code, r²SCAN single point with Bader charges (12 atoms, 160 k-points): 36 s on 4 vCPUs (Intel Xeon)."]}}